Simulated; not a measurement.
{"series": "abstraction by a radical, as the crystal changes (reaction: SiH₃(g) + H* → SiH₄(g); face: (111); cover of the other sites: H)", "what_changes": "the crystal", "about": "These values are gathered from the members' own records, and the series may have further members that aren't given here. A pair of members is compared in the methods that have both. The methods disagree on it if two put it in opposite orders, each by more than any stated margin, and it's otherwise too close to tell if one is within that margin. Signs are counted likewise. A percentage is null where the mean size is within the margin. Agreement between methods doesn't show that they're right.", "quantities": [{"quantity": "the adsorption energy, in eV", "methods_and_checks": ["Plane-wave PAW DFT on slabs in the DFT code, with no zero-point terms. A learned potential proposed the structures, r²SCAN+rVV10 converged them, and any other method is a single point on those. This sort of step missed our check against measurements. Against 3 measured activation energies for an H atom to take hydrogen from silicon or diamond, with zero-point terms added and the lowest of our mechanisms for each, r²SCAN+rVV10 was off by 0.15 eV on average (131% of their mean size), and too low in each. Most of that error is diamond's, as silicon has almost no barrier. RPBE has no dispersion term, so can put a state that dispersion binds, as it does a large adsorbed molecule, far too high. The methods' agreement is therefore also counted without it. A value “on a cluster” is a hybrid's on the slab, corrected to the named method on a cluster that is cut from it, and so isn't independent of that hybrid's."], "members": [{"member": "Ge, at a surface Ge atom", "note": "Its own record lists a doubt. In its adsorbed state a bond of the surface's own has already changed. One of its states has partly filled levels, and so no true spin state.", "r²SCAN+rVV10": -0.32, "HSE06-D3(BJ)": -0.35, "rev-vdW-DF2": -0.58, "RPBE": -0.07}, {"member": "diamond, at a surface C atom", "r²SCAN+rVV10": -0.18, "CCSD(T) on a cluster": -0.2, "HSE06-D3(BJ)": -0.23, "rev-vdW-DF2": -0.18, "RPBE": 0.07, "ωB97M-V on a cluster": -0.2}], "agreement": {"margin": 0.03, "all methods but RPBE and CCSD(T) on a cluster and ωB97M-V on a cluster": {"on_each_member's_sign": {"agree": 2, "disagree": 0}, "on_each_pair's_order": {"agree": 1, "disagree": 0}}, "all methods": {"on_each_member's_sign": {"agree": 1, "disagree": 1}, "on_each_pair's_order": {"agree": 1, "disagree": 0}}, "HSE06-D3(BJ) against r²SCAN+rVV10": {"on_each_member's_sign": {"agree": 2, "disagree": 0}, "on_each_pair's_order": {"agree": 1, "disagree": 0}, "mean_difference": -0.04, "mean_absolute_difference_as_percent_of_the_mean_size": 16.0, "mean_absolute_difference_in_changes_between_members_as_percent_of_their_mean_size": 14.3}, "rev-vdW-DF2 against r²SCAN+rVV10": {"on_each_member's_sign": {"agree": 2, "disagree": 0}, "on_each_pair's_order": {"agree": 1, "disagree": 0}, "mean_difference": -0.13, "mean_absolute_difference_as_percent_of_the_mean_size": 52.0, "mean_absolute_difference_in_changes_between_members_as_percent_of_their_mean_size": 185.7}, "RPBE against r²SCAN+rVV10": {"on_each_member's_sign": {"agree": 1, "disagree": 1}, "on_each_pair's_order": {"agree": 1, "disagree": 0}, "mean_difference": 0.25, "mean_absolute_difference_as_percent_of_the_mean_size": 100.0, "mean_absolute_difference_in_changes_between_members_as_percent_of_their_mean_size": 0.0}}}, {"quantity": "the reaction energy, in eV", "methods_and_checks": ["Plane-wave PAW DFT on slabs in the DFT code, with no zero-point terms. A learned potential proposed the structures, r²SCAN+rVV10 converged them, and any other method is a single point on those. This sort of step missed our check against measurements. Against 3 measured activation energies for an H atom to take hydrogen from silicon or diamond, with zero-point terms added and the lowest of our mechanisms for each, r²SCAN+rVV10 was off by 0.15 eV on average (131% of their mean size), and too low in each. Most of that error is diamond's, as silicon has almost no barrier. RPBE has no dispersion term, so can put a state that dispersion binds, as it does a large adsorbed molecule, far too high. The methods' agreement is therefore also counted without it. A value “on a cluster” is a hybrid's on the slab, corrected to the named method on a cluster that is cut from it, and so isn't independent of that hybrid's."], "members": [{"member": "Ge, at a surface Ge atom", "note": "Its own record lists a doubt. One of its states has partly filled levels, and so no true spin state.", "r²SCAN+rVV10": -0.83, "HSE06-D3(BJ)": -0.85, "rev-vdW-DF2": -0.95, "RPBE": -0.93, "ωB97M-V on a cluster": -0.94}, {"member": "diamond, at a surface C atom", "r²SCAN+rVV10": 0.4, "CCSD(T) on a cluster": 0.5, "HSE06-D3(BJ)": 0.47, "rev-vdW-DF2": 0.44, "RPBE": 0.34, "ωB97M-V on a cluster": 0.44}], "agreement": {"margin": 0.03, "all methods but RPBE and ωB97M-V on a cluster and CCSD(T) on a cluster": {"on_each_member's_sign": {"agree": 2, "disagree": 0}, "on_each_pair's_order": {"agree": 1, "disagree": 0}}, "all methods": {"on_each_member's_sign": {"agree": 2, "disagree": 0}, "on_each_pair's_order": {"agree": 1, "disagree": 0}}, "HSE06-D3(BJ) against r²SCAN+rVV10": {"on_each_member's_sign": {"agree": 2, "disagree": 0}, "on_each_pair's_order": {"agree": 1, "disagree": 0}, "mean_difference": 0.025, "mean_absolute_difference_as_percent_of_the_mean_size": 7.3, "mean_absolute_difference_in_changes_between_members_as_percent_of_their_mean_size": 7.3}, "rev-vdW-DF2 against r²SCAN+rVV10": {"on_each_member's_sign": {"agree": 2, "disagree": 0}, "on_each_pair's_order": {"agree": 1, "disagree": 0}, "mean_difference": -0.04, "mean_absolute_difference_as_percent_of_the_mean_size": 13.0, "mean_absolute_difference_in_changes_between_members_as_percent_of_their_mean_size": 13.0}, "RPBE against r²SCAN+rVV10": {"on_each_member's_sign": {"agree": 2, "disagree": 0}, "on_each_pair's_order": {"agree": 1, "disagree": 0}, "mean_difference": -0.08, "mean_absolute_difference_as_percent_of_the_mean_size": 13.0, "mean_absolute_difference_in_changes_between_members_as_percent_of_their_mean_size": 3.3}, "ωB97M-V on a cluster against r²SCAN+rVV10": {"on_each_member's_sign": {"agree": 2, "disagree": 0}, "on_each_pair's_order": {"agree": 1, "disagree": 0}, "mean_difference": -0.035, "mean_absolute_difference_as_percent_of_the_mean_size": 12.2, "mean_absolute_difference_in_changes_between_members_as_percent_of_their_mean_size": 12.2}}}]}